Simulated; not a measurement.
{"formula": "Sr2ZnSn2OS6", "space_group": "P-42_1m", "property": "the band gap in LAK, TASK, mTASK or HLE17, semilocal stand-ins for a hybrid", "method": {"name": "a meta-GGA made for gaps, starting from the crystal as relaxed in r²SCAN", "program": "VASP 6.6.1", "settings": {"functional": "LAK"}, "run_in": "LAK", "in_general": "Each meta-GGA is self-consistent on the ground state's structure and magnetic order, without spin–orbit coupling. Against measured gaps, our mean signed errors for s–p semiconductors and for insulators over 4.5 eV were: TASK +0.1 and −0.5 eV, mTASK +0.4 and +0.5, LAK −0.2 and −2.4, HLE17 −0.3 and −1.7, and r²SCAN −0.6 and −2.5. All were low for oxides with empty d shells, and TASK averaged −0.7 in oxides and fluorides. VASP gives the levels, and our own scripts find the band edges. Any check in GPAW calls Libxc through a wrapper of our own for LAK and HLE17, and makes some of its PAW files afresh."}, "values": {"band_gap_in_LAK_in_eV": 2.84, "excess_of_the_least_direct_gap_over_the_band_gap_in_LAK_in_eV": 0.04}, "structure": {"cell": {"a": 9.702, "c": 6.367}, "sites": [["Sr", "4e", 0.1569, 0.6569, 0.4906], ["Zn", "2a", 0, 0, 0], ["Sn", "4e", 0.3669, 0.8669, 0.931], ["O", "2c", 0, 0.5, 0.2094], ["S", "4e", 0.3662, 0.8662, 0.2978], ["S", "8f", 0.0631, 0.1635, 0.2489]], "relaxed_in": "r²SCAN", "starting_structure": "a measured one from the Crystallography Open Database"}, "notes_on_the_results": {"notes": ["Band gap in LAK, by VASP, on the structure that r²SCAN gave: 2.84 eV, indirect, from M to Γ. The least direct gap is 2.88 eV, at Γ.", "Band gap in r²SCAN itself, by our DFT code in the ground state: 2.47 eV, indirect, from M to Γ."]}, "run_times": {"this_calculation": ["VASP, LAK ground state and band-edge search (24 atoms, 16 k-points): 13 min on 16 vCPUs (AMD EPYC)."]}}